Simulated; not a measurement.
{"series": "Ions by the loss of X from SbX3, in the gas", "what_changes": "the ligand X", "about": "These values are gathered from the members' own records, and the series may have further members that aren't given here. A pair of members is compared in the methods that have both. The methods disagree on it if two put it in opposite orders, each by more than any stated margin, and it's otherwise too close to tell if one is within that margin. Signs are counted likewise. A percentage is null where the mean size is within the margin. Agreement between methods doesn't show that they're right.", "quantities": [{"quantity": "the threshold at 0 K of dissociative attachment, with the electron on what is lost, in eV", "methods_and_checks": ["A threshold is the least energy that an electron has to bring for the parts at rest, with no barrier or resonance calculated, and a negative one means that the step gives out energy. Single points in PySCF, in a triple-zeta basis with diffuse functions (quadruple zeta for CCSD(T)), on ωB97X-D3(BJ) structures, with a shared spin–orbit shift and, unless the value is vertical, zero-point energy. A member may never have been made. Each ion has the lowest form that any start reached. Other isomers weren't searched for, and may lie lower. Thresholds of attachment aren't checked against measurements."], "members": [{"member": "e⁻ + SbH3 → SbH2 + H⁻ (X = H)", "ωB97M-V": 2.01, "PBE0-D3(BJ)": 2.13, "r²SCAN-D4": 2.05, "B2GP-PLYP-D3(BJ)": 2.19, "CCSD(T)": 2.05}, {"member": "e⁻ + SbMe3 → SbMe2 + CH3⁻ (X = Me)", "ωB97M-V": 2.45, "PBE0-D3(BJ)": 2.53, "r²SCAN-D4": 2.42, "B2GP-PLYP-D3(BJ)": 2.49, "CCSD(T)": 2.44}, {"member": "e⁻ + SbEt3 → SbEt2 + C2H5⁻ (X = Et)", "ωB97M-V": 2.61, "PBE0-D3(BJ)": 2.68, "r²SCAN-D4": 2.56, "B2GP-PLYP-D3(BJ)": 2.67, "CCSD(T)": 2.6}, {"member": "e⁻ + Sb(CF3)3 → Sb(CF3)2 + CF3⁻ (X = CF3, trifluoromethyl)", "ωB97M-V": 0.54, "PBE0-D3(BJ)": 0.7, "r²SCAN-D4": 0.67, "B2GP-PLYP-D3(BJ)": 0.58}, {"member": "e⁻ + Sb(vinyl)3 → Sb(vinyl)2 + C2H3⁻ (X = vinyl, vinyl)", "ωB97M-V": 2.0, "PBE0-D3(BJ)": 2.08, "r²SCAN-D4": 1.94, "B2GP-PLYP-D3(BJ)": 2.13, "CCSD(T)": 2.07}, {"member": "e⁻ + Sb(SiH3)3 → Sb(SiH3)2 + SiH3⁻ (X = SiH3, silyl)", "ωB97M-V": 1.11, "PBE0-D3(BJ)": 1.22, "r²SCAN-D4": 1.1, "B2GP-PLYP-D3(BJ)": 1.31, "CCSD(T)": 1.12}, {"member": "e⁻ + Sb(SiMe3)3 → Sb(SiMe3)2 + SiMe3⁻ (X = SiMe3, trimethylsilyl)", "ωB97M-V": 1.89, "PBE0-D3(BJ)": 2.02, "r²SCAN-D4": 1.87, "B2GP-PLYP-D3(BJ)": 2.02}, {"member": "e⁻ + SbF3 → SbF2 + F⁻ (X = F)", "ωB97M-V": 1.6, "PBE0-D3(BJ)": 1.6, "r²SCAN-D4": 1.69, "B2GP-PLYP-D3(BJ)": 1.58, "CCSD(T)": 1.71}, {"member": "e⁻ + SbBr3 → SbBr2 + Br⁻ (X = Br)", "ωB97M-V": -0.59, "PBE0-D3(BJ)": -0.49, "r²SCAN-D4": -0.53, "B2GP-PLYP-D3(BJ)": -0.49, "CCSD(T)": -0.55}, {"member": "e⁻ + SbI3 → SbI2 + I⁻ (X = I)", "ωB97M-V": -1.0, "PBE0-D3(BJ)": -0.87, "r²SCAN-D4": -0.98, "B2GP-PLYP-D3(BJ)": -0.83, "CCSD(T)": -0.96}, {"member": "e⁻ + Sb(NCO)3 → Sb(NCO)2 + NCO⁻ (X = NCO, isocyanato)", "ωB97M-V": -0.13, "PBE0-D3(BJ)": -0.07, "r²SCAN-D4": -0.07, "B2GP-PLYP-D3(BJ)": -0.09, "CCSD(T)": -0.12}, {"member": "e⁻ + Sb(NH2)3 → Sb(NH2)2 + NH2⁻ (X = NH2, amido)", "ωB97M-V": 2.24, "PBE0-D3(BJ)": 2.28, "r²SCAN-D4": 2.2, "B2GP-PLYP-D3(BJ)": 2.24, "CCSD(T)": 2.24}, {"member": "e⁻ + Sb(NHMe)3 → Sb(NHMe)2 + NHMe⁻ (X = NHMe, methylamido)", "ωB97M-V": 2.21, "PBE0-D3(BJ)": 2.23, "r²SCAN-D4": 2.13, "B2GP-PLYP-D3(BJ)": 2.25, "CCSD(T)": 2.24}, {"member": "e⁻ + Sb(NMe2)3 → Sb(NMe2)2 + NMe2⁻ (X = NMe2, dimethylamido)", "ωB97M-V": 1.86, "PBE0-D3(BJ)": 1.81, "r²SCAN-D4": 1.67, "B2GP-PLYP-D3(BJ)": 1.9, "CCSD(T)": 1.92}, {"member": "e⁻ + Sb(OH)3 → Sb(OH)2 + OH⁻ (X = OH, hydroxo)", "ωB97M-V": 2.11, "PBE0-D3(BJ)": 2.13, "r²SCAN-D4": 2.14, "B2GP-PLYP-D3(BJ)": 2.08, "CCSD(T)": 2.14}, {"member": "e⁻ + Sb(OMe)3 → Sb(OMe)2 + OCH3⁻ (X = OMe, methoxo)", "ωB97M-V": 1.72, "PBE0-D3(BJ)": 1.67, "r²SCAN-D4": 1.64, "B2GP-PLYP-D3(BJ)": 1.75, "CCSD(T)": 1.82}, {"member": "e⁻ + Sb(OEt)3 → Sb(OEt)2 + OEt⁻ (X = OEt, ethoxo)", "ωB97M-V": 1.65, "PBE0-D3(BJ)": 1.58, "r²SCAN-D4": 1.54, "B2GP-PLYP-D3(BJ)": 1.68, "CCSD(T)": 1.74}, {"member": "e⁻ + Sb(SH)3 → Sb(SH)2 + SH⁻ (X = SH, sulfanyl)", "ωB97M-V": 0.25, "PBE0-D3(BJ)": 0.35, "r²SCAN-D4": 0.27, "B2GP-PLYP-D3(BJ)": 0.34, "CCSD(T)": 0.27}, {"member": "e⁻ + Sb(SMe)3 → Sb(SMe)2 + SMe⁻ (X = SMe, methanethiolato)", "ωB97M-V": 0.62, "PBE0-D3(BJ)": 0.74, "r²SCAN-D4": 0.65, "B2GP-PLYP-D3(BJ)": 0.73, "CCSD(T)": 0.64}], "agreement": {"margin": 0.05, "all methods": {"on_each_member's_sign": {"agree": 19, "disagree": 0}, "on_each_pair's_order": {"agree": 159, "disagree": 2, "too_close_to_tell": 10}}, "PBE0-D3(BJ) against ωB97M-V": {"on_each_member's_sign": {"agree": 19, "disagree": 0}, "on_each_pair's_order": {"agree": 164, "disagree": 0, "too_close_to_tell": 7}, "mean_difference": 0.0616, "mean_absolute_difference_as_percent_of_the_mean_size": 5.3, "mean_absolute_difference_in_changes_between_members_as_percent_of_their_mean_size": 6.5}, "r²SCAN-D4 against ωB97M-V": {"on_each_member's_sign": {"agree": 19, "disagree": 0}, "on_each_pair's_order": {"agree": 162, "disagree": 0, "too_close_to_tell": 9}, "mean_difference": -0.01, "mean_absolute_difference_as_percent_of_the_mean_size": 4.0, "mean_absolute_difference_in_changes_between_members_as_percent_of_their_mean_size": 7.3}, "B2GP-PLYP-D3(BJ) against ωB97M-V": {"on_each_member's_sign": {"agree": 19, "disagree": 0}, "on_each_pair's_order": {"agree": 164, "disagree": 1, "too_close_to_tell": 6}, "mean_difference": 0.0726, "mean_absolute_difference_as_percent_of_the_mean_size": 5.2, "mean_absolute_difference_in_changes_between_members_as_percent_of_their_mean_size": 6.4}, "CCSD(T) against ωB97M-V": {"on_each_member's_sign": {"agree": 17, "disagree": 0}, "on_each_pair's_order": {"agree": 133, "disagree": 0, "too_close_to_tell": 3}, "mean_difference": 0.0382, "mean_absolute_difference_as_percent_of_the_mean_size": 2.6, "mean_absolute_difference_in_changes_between_members_as_percent_of_their_mean_size": 3.4}}}, {"quantity": "the threshold at 0 K of dissociative ionisation, in eV", "methods_and_checks": ["A threshold is the least energy that an electron has to bring for the parts at rest, with no barrier or resonance calculated, and a negative one means that the step gives out energy. Single points in PySCF, in a triple-zeta basis with diffuse functions (quadruple zeta for CCSD(T)), on ωB97X-D3(BJ) structures, with a shared spin–orbit shift and, unless the value is vertical, zero-point energy. A member may never have been made. Each ion has the lowest form that any start reached. Other isomers weren't searched for, and may lie lower. The check that follows covers only the members that are marked as within it. On 16 measured thresholds of dissociative ionisation (of halomethanes, three hydrides and three carbonyls), ωB97M-V is off by a mean of 0.25 eV (2.1%), which passes the limit of 3% that was set beforehand, as do its trends."], "members": [{"member": "e⁻ + SbH3 → SbH2⁺ + H + 2 e⁻ (X = H)", "ωB97M-V": 11.41, "PBE0-D3(BJ)": 11.45, "r²SCAN-D4": 11.6, "B2GP-PLYP-D3(BJ)": 11.31, "CCSD(T)": 11.37}, {"member": "e⁻ + SbMe3 → SbMe2⁺ + CH3 + 2 e⁻ (X = Me)", "ωB97M-V": 9.98, "PBE0-D3(BJ)": 9.97, "r²SCAN-D4": 9.89, "B2GP-PLYP-D3(BJ)": 9.91, "CCSD(T)": 9.99}, {"member": "e⁻ + SbEt3 → SbEt2⁺ + C2H5 + 2 e⁻ (X = Et)", "ωB97M-V": 9.6, "PBE0-D3(BJ)": 9.51, "r²SCAN-D4": 9.4, "B2GP-PLYP-D3(BJ)": 9.58, "CCSD(T)": 9.67}, {"member": "e⁻ + Sb(CF3)3 → Sb(CF3)2⁺ (rearranged) + CF3 + 2 e⁻ (X = CF3, trifluoromethyl)", "note": "Sb(CF3)2⁺ has 1 stretched or broken F–C bond (2.87 Å) and 1 new Sb–F contact at a bonding distance (1.88 Å). So this value isn't comparable with an intact ion's.", "ωB97M-V": 10.96, "PBE0-D3(BJ)": 10.87, "r²SCAN-D4": 10.75, "B2GP-PLYP-D3(BJ)": 10.8}, {"member": "e⁻ + Sb(vinyl)3 → Sb(vinyl)2⁺ + C2H3 + 2 e⁻ (X = vinyl, vinyl)", "ωB97M-V": 9.88, "PBE0-D3(BJ)": 9.79, "r²SCAN-D4": 9.67, "B2GP-PLYP-D3(BJ)": 9.81, "CCSD(T)": 9.95}, {"member": "e⁻ + Sb(SiH3)3 → Sb(SiH3)2⁺ + SiH3 + 2 e⁻ (X = SiH3, silyl)", "ωB97M-V": 10.52, "PBE0-D3(BJ)": 10.55, "r²SCAN-D4": 10.5, "B2GP-PLYP-D3(BJ)": 10.5, "CCSD(T)": 10.45}, {"member": "e⁻ + Sb(SiMe3)3 → Sb(SiMe3)2⁺ + SiMe3 + 2 e⁻ (X = SiMe3, trimethylsilyl)", "note": "The methods disagree on the spin of Sb(SiMe3)2⁺: the triplet is lower in r²SCAN-D4 and B2GP-PLYP-D3(BJ), by up to 0.10 eV. The relaxed Sb(SiMe3)2⁺ is taken as the singlet in every method.", "ωB97M-V": 9.91, "PBE0-D3(BJ)": 9.81, "r²SCAN-D4": 9.7, "B2GP-PLYP-D3(BJ)": 9.93}, {"member": "e⁻ + SbF3 → SbF2⁺ + F + 2 e⁻ (X = F)", "ωB97M-V": 13.59, "PBE0-D3(BJ)": 13.52, "r²SCAN-D4": 13.68, "B2GP-PLYP-D3(BJ)": 13.56, "CCSD(T)": 13.64}, {"member": "e⁻ + SbBr3 → SbBr2⁺ + Br + 2 e⁻ (X = Br)", "ωB97M-V": 10.78, "PBE0-D3(BJ)": 10.87, "r²SCAN-D4": 10.89, "B2GP-PLYP-D3(BJ)": 10.79, "CCSD(T)": 10.78}, {"member": "e⁻ + SbI3 → SbI2⁺ + I + 2 e⁻ (X = I)", "ωB97M-V": 9.82, "PBE0-D3(BJ)": 9.88, "r²SCAN-D4": 9.81, "B2GP-PLYP-D3(BJ)": 9.8, "CCSD(T)": 9.72}, {"member": "e⁻ + Sb(NCO)3 → Sb(NCO)2⁺ + NCO + 2 e⁻ (X = NCO, isocyanato)", "ωB97M-V": 11.35, "PBE0-D3(BJ)": 11.33, "r²SCAN-D4": 11.25, "B2GP-PLYP-D3(BJ)": 11.44, "CCSD(T)": 11.42}, {"member": "e⁻ + Sb(NH2)3 → Sb(NH2)2⁺ + NH2 + 2 e⁻ (X = NH2, amido)", "ωB97M-V": 9.34, "PBE0-D3(BJ)": 9.26, "r²SCAN-D4": 9.18, "B2GP-PLYP-D3(BJ)": 9.26, "CCSD(T)": 9.38}, {"member": "e⁻ + Sb(NMe2)3 → Sb(NMe2)2⁺ + NMe2 + 2 e⁻ (X = NMe2, dimethylamido)", "ωB97M-V": 8.39, "PBE0-D3(BJ)": 8.21, "r²SCAN-D4": 8.02, "B2GP-PLYP-D3(BJ)": 8.24, "CCSD(T)": 8.37}, {"member": "e⁻ + Sb(OH)3 → Sb(OH)2⁺ + OH + 2 e⁻ (X = OH, hydroxo)", "ωB97M-V": 11.22, "PBE0-D3(BJ)": 11.15, "r²SCAN-D4": 11.17, "B2GP-PLYP-D3(BJ)": 11.18, "CCSD(T)": 11.29}, {"member": "e⁻ + Sb(OMe)3 → Sb(OMe)2⁺ + OCH3 + 2 e⁻ (X = OMe, methoxo)", "ωB97M-V": 10.2, "PBE0-D3(BJ)": 10.05, "r²SCAN-D4": 10.0, "B2GP-PLYP-D3(BJ)": 10.15, "CCSD(T)": 10.31}, {"member": "e⁻ + Sb(OEt)3 → Sb(OEt)2⁺ + OEt + 2 e⁻ (X = OEt, ethoxo)", "note": "OEt keeps 1 imaginary mode, of up to 64i cm⁻¹, which pushing the atoms that way didn't remove.", "ωB97M-V": 10.03, "PBE0-D3(BJ)": 9.84, "r²SCAN-D4": 9.79, "B2GP-PLYP-D3(BJ)": 10.0, "CCSD(T)": 10.17}, {"member": "e⁻ + Sb(SH)3 → Sb(SH)2⁺ + SH + 2 e⁻ (X = SH, sulfanyl)", "ωB97M-V": 9.84, "PBE0-D3(BJ)": 9.84, "r²SCAN-D4": 9.76, "B2GP-PLYP-D3(BJ)": 9.76, "CCSD(T)": 9.81}, {"member": "e⁻ + Sb(SMe)3 → Sb(SMe)2⁺ + SMe + 2 e⁻ (X = SMe, methanethiolato)", "ωB97M-V": 9.26, "PBE0-D3(BJ)": 9.22, "r²SCAN-D4": 9.09, "B2GP-PLYP-D3(BJ)": 9.18, "CCSD(T)": 9.25}], "agreement": {"margin": 0.05, "all methods": {"on_each_member's_sign": {"agree": 18, "disagree": 0}, "on_each_pair's_order": {"agree": 136, "disagree": 7, "too_close_to_tell": 10}}, "PBE0-D3(BJ) against ωB97M-V": {"on_each_member's_sign": {"agree": 18, "disagree": 0}, "on_each_pair's_order": {"agree": 140, "disagree": 2, "too_close_to_tell": 11}, "mean_difference": -0.0533, "mean_absolute_difference_as_percent_of_the_mean_size": 0.8, "mean_absolute_difference_in_changes_between_members_as_percent_of_their_mean_size": 7.6}, "r²SCAN-D4 against ωB97M-V": {"on_each_member's_sign": {"agree": 18, "disagree": 0}, "on_each_pair's_order": {"agree": 143, "disagree": 4, "too_close_to_tell": 6}, "mean_difference": -0.107, "mean_absolute_difference_as_percent_of_the_mean_size": 1.5, "mean_absolute_difference_in_changes_between_members_as_percent_of_their_mean_size": 13.2}, "B2GP-PLYP-D3(BJ) against ωB97M-V": {"on_each_member's_sign": {"agree": 18, "disagree": 0}, "on_each_pair's_order": {"agree": 145, "disagree": 1, "too_close_to_tell": 7}, "mean_difference": -0.0489, "mean_absolute_difference_as_percent_of_the_mean_size": 0.6, "mean_absolute_difference_in_changes_between_members_as_percent_of_their_mean_size": 5.5}, "CCSD(T) against ωB97M-V": {"on_each_member's_sign": {"agree": 16, "disagree": 0}, "on_each_pair's_order": {"agree": 114, "disagree": 0, "too_close_to_tell": 6}, "mean_difference": 0.0225, "mean_absolute_difference_as_percent_of_the_mean_size": 0.5, "mean_absolute_difference_in_changes_between_members_as_percent_of_their_mean_size": 6.0}}}, {"quantity": "the threshold at 0 K of dissociative attachment, with the electron on what remains, in eV", "methods_and_checks": ["A threshold is the least energy that an electron has to bring for the parts at rest, with no barrier or resonance calculated, and a negative one means that the step gives out energy. Single points in PySCF, in a triple-zeta basis with diffuse functions (quadruple zeta for CCSD(T)), on ωB97X-D3(BJ) structures, with a shared spin–orbit shift and, unless the value is vertical, zero-point energy. A member may never have been made. Each ion has the lowest form that any start reached. Other isomers weren't searched for, and may lie lower. Thresholds of attachment aren't checked against measurements."], "members": [{"member": "e⁻ + SbH3 → SbH2⁻ + H (X = H)", "ωB97M-V": 1.46, "PBE0-D3(BJ)": 1.41, "r²SCAN-D4": 1.45, "B2GP-PLYP-D3(BJ)": 1.46, "CCSD(T)": 1.44}, {"member": "e⁻ + SbMe3 → SbMe2⁻ + CH3 (X = Me)", "ωB97M-V": 1.67, "PBE0-D3(BJ)": 1.68, "r²SCAN-D4": 1.52, "B2GP-PLYP-D3(BJ)": 1.64, "CCSD(T)": 1.6}, {"member": "e⁻ + SbEt3 → SbEt2⁻ + C2H5 (X = Et)", "ωB97M-V": 1.39, "PBE0-D3(BJ)": 1.37, "r²SCAN-D4": 1.2, "B2GP-PLYP-D3(BJ)": 1.39, "CCSD(T)": 1.34}, {"member": "e⁻ + Sb(CF3)3 → Sb(CF3)2⁻ + CF3 (X = CF3, trifluoromethyl)", "ωB97M-V": -0.11, "PBE0-D3(BJ)": -0.15, "r²SCAN-D4": -0.16, "B2GP-PLYP-D3(BJ)": -0.18}, {"member": "e⁻ + Sb(vinyl)3 → Sb(vinyl)2⁻ + C2H3 (X = vinyl, vinyl)", "ωB97M-V": 1.41, "PBE0-D3(BJ)": 1.3, "r²SCAN-D4": 1.06, "B2GP-PLYP-D3(BJ)": 1.42, "CCSD(T)": 1.38}, {"member": "e⁻ + Sb(SiH3)3 → Sb(SiH3)2⁻ + SiH3 (X = SiH3, silyl)", "ωB97M-V": 0.51, "PBE0-D3(BJ)": 0.51, "r²SCAN-D4": 0.35, "B2GP-PLYP-D3(BJ)": 0.57, "CCSD(T)": 0.41}, {"member": "e⁻ + Sb(SiMe3)3 → Sb(SiMe3)2⁻ + SiMe3 (X = SiMe3, trimethylsilyl)", "ωB97M-V": 1.07, "PBE0-D3(BJ)": 1.06, "r²SCAN-D4": 0.86, "B2GP-PLYP-D3(BJ)": 1.08}, {"member": "e⁻ + SbF3 → SbF2⁻ + F (X = F)", "ωB97M-V": 3.52, "PBE0-D3(BJ)": 3.48, "r²SCAN-D4": 3.7, "B2GP-PLYP-D3(BJ)": 3.6, "CCSD(T)": 3.65}, {"member": "e⁻ + SbBr3 → SbBr2⁻ + Br (X = Br)", "note": "The methods disagree on the spin of SbBr2⁻: the singlet is lower in ωB97M-V, by up to 0.03 eV. The relaxed SbBr2⁻ is taken as the triplet in every method.", "ωB97M-V": 0.68, "PBE0-D3(BJ)": 0.8, "r²SCAN-D4": 0.8, "B2GP-PLYP-D3(BJ)": 0.79, "CCSD(T)": 0.72}, {"member": "e⁻ + SbI3 → SbI2⁻ + I (X = I)", "note": "The methods disagree on the spin of SbI2⁻: the singlet is lower in ωB97M-V, by up to 0.04 eV. The relaxed SbI2⁻ is taken as the triplet in every method.", "ωB97M-V": -0.2, "PBE0-D3(BJ)": -0.04, "r²SCAN-D4": -0.15, "B2GP-PLYP-D3(BJ)": 0.0, "CCSD(T)": -0.14}, {"member": "e⁻ + Sb(NCO)3 → Sb(NCO)2⁻ + NCO (X = NCO, isocyanato)", "ωB97M-V": 1.26, "PBE0-D3(BJ)": 1.34, "r²SCAN-D4": 1.35, "B2GP-PLYP-D3(BJ)": 1.43, "CCSD(T)": 1.29}, {"member": "e⁻ + Sb(NH2)3 → Sb(NH2)2⁻ + NH2 (X = NH2, amido)", "ωB97M-V": 1.99, "PBE0-D3(BJ)": 1.98, "r²SCAN-D4": 1.94, "B2GP-PLYP-D3(BJ)": 2.02, "CCSD(T)": 2.0}, {"member": "e⁻ + Sb(NMe2)3 → Sb(NMe2)2⁻ + NMe2 (X = NMe2, dimethylamido)", "ωB97M-V": 1.2, "PBE0-D3(BJ)": 1.18, "r²SCAN-D4": 1.08, "B2GP-PLYP-D3(BJ)": 1.32, "CCSD(T)": 1.28}, {"member": "e⁻ + Sb(OH)3 → Sb(OH)2⁻ + OH (X = OH, hydroxo)", "ωB97M-V": 2.76, "PBE0-D3(BJ)": 2.72, "r²SCAN-D4": 2.79, "B2GP-PLYP-D3(BJ)": 2.82, "CCSD(T)": 2.83}, {"member": "e⁻ + Sb(OMe)3 → Sb(OMe)2⁻ + OCH3 (X = OMe, methoxo)", "ωB97M-V": 1.98, "PBE0-D3(BJ)": 1.9, "r²SCAN-D4": 1.93, "B2GP-PLYP-D3(BJ)": 2.13, "CCSD(T)": 2.14}, {"member": "e⁻ + Sb(OEt)3 → Sb(OEt)2⁻ + OEt (X = OEt, ethoxo)", "note": "OEt keeps 1 imaginary mode, of up to 64i cm⁻¹, which pushing the atoms that way didn't remove.", "ωB97M-V": 1.94, "PBE0-D3(BJ)": 1.86, "r²SCAN-D4": 1.89, "B2GP-PLYP-D3(BJ)": 2.11, "CCSD(T)": 2.11}, {"member": "e⁻ + Sb(SH)3 → Sb(SH)2⁻ + SH (X = SH, sulfanyl)", "ωB97M-V": 0.66, "PBE0-D3(BJ)": 0.76, "r²SCAN-D4": 0.73, "B2GP-PLYP-D3(BJ)": 0.73, "CCSD(T)": 0.65}, {"member": "e⁻ + Sb(SMe)3 → Sb(SMe)2⁻ + SMe (X = SMe, methanethiolato)", "ωB97M-V": 0.61, "PBE0-D3(BJ)": 0.71, "r²SCAN-D4": 0.64, "B2GP-PLYP-D3(BJ)": 0.69, "CCSD(T)": 0.61}], "agreement": {"margin": 0.05, "all methods": {"on_each_member's_sign": {"agree": 17, "disagree": 0, "too_close_to_tell": 1}, "on_each_pair's_order": {"agree": 139, "disagree": 5, "too_close_to_tell": 9}}, "PBE0-D3(BJ) against ωB97M-V": {"on_each_member's_sign": {"agree": 17, "disagree": 0, "too_close_to_tell": 1}, "on_each_pair's_order": {"agree": 142, "disagree": 1, "too_close_to_tell": 10}, "mean_difference": 0.00389, "mean_absolute_difference_as_percent_of_the_mean_size": 4.4, "mean_absolute_difference_in_changes_between_members_as_percent_of_their_mean_size": 8.2}, "r²SCAN-D4 against ωB97M-V": {"on_each_member's_sign": {"agree": 18, "disagree": 0}, "on_each_pair's_order": {"agree": 142, "disagree": 2, "too_close_to_tell": 9}, "mean_difference": -0.0456, "mean_absolute_difference_as_percent_of_the_mean_size": 8.0, "mean_absolute_difference_in_changes_between_members_as_percent_of_their_mean_size": 14.5}, "B2GP-PLYP-D3(BJ) against ωB97M-V": {"on_each_member's_sign": {"agree": 17, "disagree": 0, "too_close_to_tell": 1}, "on_each_pair's_order": {"agree": 142, "disagree": 1, "too_close_to_tell": 10}, "mean_difference": 0.0678, "mean_absolute_difference_as_percent_of_the_mean_size": 5.8, "mean_absolute_difference_in_changes_between_members_as_percent_of_their_mean_size": 8.3}, "CCSD(T) against ωB97M-V": {"on_each_member's_sign": {"agree": 16, "disagree": 0}, "on_each_pair's_order": {"agree": 111, "disagree": 0, "too_close_to_tell": 9}, "mean_difference": 0.0294, "mean_absolute_difference_as_percent_of_the_mean_size": 4.4, "mean_absolute_difference_in_changes_between_members_as_percent_of_their_mean_size": 9.0}}}]}